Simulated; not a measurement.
{"step": "MoH2* + H* → MoH* + H2*", "face": "Mo(321)", "about": "Part of a network of reactions for the thermal atomic layer deposition of Mo on itself. The slab was cut from the crystal at rev-vdW-DF2's lattice (a = 3.149 Å), and is 8.2 Å thick, with its lowest 45% of atoms held. It has narrow (110) terraces, between close-packed steps. In rev-vdW-DF2's tests of this slab with Cl, CO and an adatom, a finer k-mesh than the energies' moved an energy of adsorption by up to 0.02 eV (0.9%), a wider cell (where the site was the same) by 0.010 eV (0.5%), and more held layers by 0.007 eV (0.4%), where the percentages are of those energies' mean size.", "method": "Plane-wave PAW DFT in our DFT code. rev-vdW-DF2 made the structures and vibrations, from starts that learned potentials proposed, and r²SCAN+rVV10, optB88-vdW and RPBE are single points on those structures. optB88-vdW is close kin to rev-vdW-DF2, so their agreement shows little, and RPBE has no dispersion, so it binds large fragments too weakly. A star marks what is adsorbed. Each fragment is alone in its cell on a clean face, where a film that grows is crowded and rough. Energies are electronic, with no zero-point energy unless they say so. The slab is Mo66, with its lowest 30 atoms held, in a cell of 1.11 nm² by 27.5 Å, with a dipole correction. Its k-mesh is 2×2 shifted for structures and 3×3 for energies, which are extrapolated from a Gaussian smearing of 0.2 eV. Each energy had a search for lower electronic states. rev-vdW-DF2's also tested for a magnet, and the other methods have spin only where it found one. Wavenumbers are with the slab held still, so by the reduced mass the stretch of a bond to one of its atoms is too low, by up to about half where that atom is much the lighter. Reactants and products are each at their lowest found, and apart, from runs that aren't among those timed here. For a metal complex that any cycle doses, a whole silane, H2, O2, O3 and N2O, that is only among the forms in which it lands from the gas. Atoms count as bonded within 1.22 times the sum of their covalent radii plus 0.1 Å, and hollows of different stacking aren't told apart.", "search": "The learned potential PET-MAD began 36 scans and 80 guesses with the bonds half made, and refined the lowest, which it also tried at 24 other places. Another learned potential climbed from 32 copies of the lowest tops. DFT tried 1 of the lowest paths, and a lower one may exist. Moves between sites and conformers are taken to be faster than the step. One calculator jumped between all these structures, which is the likely cause of any warning on its trajectory's energy.", "known_errors": ["Against 15 barriers of small molecules on Ru, Rh, Ir and NiAl, derived from measurements (three are those of functionals that match molecular beams, one of them RPBE), the mean absolute error was 0.41 eV (46% of the mean size) in rev-vdW-DF2, 0.50 (55%) in r²SCAN+rVV10, 0.35 (39%) in optB88-vdW and 0.16 (18%) in RPBE. On average rev-vdW-DF2 put the 7 from the gas 0.56 eV (77%) too low, the 5 splittings on the surface 0.29 eV (31%) too low and the 3 recombinations 0.28 eV (22%) too high. In rev-vdW-DF2, 29 differences between them of over 0.2 eV (0.87 on average) were 58% off, and 86% had the right sign. So rev-vdW-DF2 missed our pass mark (0.2 eV and 25%, with differences under 50% off and 85% right in sign). RPBE met it. Trends between faces are barely tested. No measured case had a halogen, a precursor or a large ligand, or was on Mo or a silicide.", "In all 26 whole reactions that were checked against tabulated enthalpies (of metal halides, carbonyls and RuO₄), all four methods put the way from the gaseous precursor to the film too far uphill, by a mean 1.6 to 1.9 eV a molecule (47% to 57% of the mean size). Their spread doesn't show this error, and how it's shared among the steps is unknown.", "A random 162 steps were searched again on PET-MAD alone, about three times as hard and from another seed. In rev-vdW-DF2 its top was over 0.1 eV lower (about 14% of a typical barrier) in 24, and that much higher in 11. Only 10 of the lower ones were converged saddles that lead to the products, and those were at most 0.5 eV lower.", "As a test of the program alone, VASP made r²SCAN+rVV10 single points on the same structures for 1099 steps of smaller fragments without spin. Its barriers differed from our DFT code's by a mean 0.004 eV (0.6% of their mean size), and by at most 0.03."], "outcome": "On the lowest proposed path DFT couldn't converge this step's saddle, so the barrier is only an estimate, which may be too high or too low. The top is no stationary point: DFT relaxed it with its reacting coordinates held where PET-MAD's path was highest, and with springs on any other bond within the adsorbate that was about to part. ", "reaction_energy_eV": {"rev-vdW-DF2": 0.97, "r²SCAN+rVV10": 1.08, "optB88-vdW": 0.95, "RPBE": 0.93, "range": "0.15 eV, 15% of their mean size (0.13 eV without RPBE)", "signs": "agree"}, "in_rev-vdW-DF2": {"apart": {"MoH2*": "Mo to 6 Mo; H to 2 Mo (×2)", "H*": "H to 2 Mo", "MoH*": "Mo to 6 Mo; H to 2 Mo", "H2*": "H to 1 Mo (×2)"}, "at_the_top": {"bonds_to_the_slab_Å": {"Mo1–Mo(s)": [2.38, 2.62, 2.71, 2.92, 2.97, 3.0], "H2–Mo(s)": [1.82], "H3–Mo(s)": [1.96, 2.04], "H4–Mo(s)": [1.84]}, "own_bonds_Å": {"Mo1–H3": 2.04}, "bader_charge_e": -0.79, "bader_charges_e": {"Mo1": 0.06, "H2": -0.17, "H3": -0.48, "H4": -0.2}, "work_function_eV": {"clean": 4.45, "with_it": 4.43}, "d_band_centre_of_the_bonded_atoms_when_clean_eV": -0.19, "largest_move_of_a_slab_atom_Å": 0.1, "wavenumbers_cm-1": "675i 97i 94 103 210 411 532 734 818 1102 1560 1629", "structure_Å": "Mo1 0.00 0.00 0.69; H2 2.38 2.41 1.62; H3 -1.43 -1.26 1.41; H4 2.00 3.38 1.49; Mo(s) -0.83 0.15 -1.53; Mo(s) 1.22 -1.76 -1.41; Mo(s) 0.15 2.55 -0.72; Mo(s) 2.14 0.67 -0.66; Mo(s) -2.83 -0.65 0.06; Mo(s) -0.79 -2.51 0.05; Mo(s) 3.09 3.01 0.05"}}, "run_times": ["a search for a fragment's poses with the learned potential PET-MAD (69 atoms): 121 s on 16 vCPUs (AMD EPYC).", "a search for a step's saddles with the learned potential PET-MAD (70 atoms): 2,496 s on 16 vCPUs (AMD EPYC).", "rev-vdW-DF2 search for a saddle and its ends in our DFT code, with the learned potential PET-MAD choosing the steps (70 atoms): 7,625 s on 16 vCPUs (Intel Xeon).", "rev-vdW-DF2 relaxation of a slab in our DFT code (66 atoms): 29 s on 16 vCPUs (AMD EPYC).", "rev-vdW-DF2 single point on a slab in our DFT code, with a search for lower electronic states, 3 runs (66 to 70 atoms): 27 to 637 s each on 16 vCPUs (AMD EPYC, Intel Xeon).", "r²SCAN+rVV10 single point on a slab in our DFT code, with a search for lower electronic states, 2 runs (66 to 70 atoms): 185 to 228 s each on 16 vCPUs (AMD EPYC, Intel Xeon).", "optB88-vdW single point on a slab in our DFT code, with a search for lower electronic states, 2 runs (66 to 70 atoms): 40 to 79 s each on 16 vCPUs (AMD EPYC, Intel Xeon).", "RPBE single point on a slab in our DFT code, with a search for lower electronic states, 2 runs (66 to 70 atoms): 35 to 89 s each on 16 vCPUs (AMD EPYC, Intel Xeon).", "searches for saddles and their ends with a learned potential, and not DFT (70 atoms): 42 s on one shared H100.", "rev-vdW-DF2 force constants of an adsorbate by finite differences in our DFT code (70 atoms): 440 s on 16 vCPUs (Intel Xeon)."]}